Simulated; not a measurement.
{"formula": "Zr3NiRh2Al3", "space_group": "P-62m", "property": "Bader charges", "method": {"name": "r²SCAN, with Bader's analysis of the density", "program": "our DFT code", "known_error": "In our tests on over 100 crystals, our DFT code's and VASP's mean charges of an element differed by 0.01 e in the median, and by about 0.3 e at most, in perchlorates, where our DFT code's match a calculation with all the electrons."}, "notes": ["A Bader charge is not an oxidation state: in a salt it's usually smaller, and in an alloy it also counts how the atoms share the space.", "Our own script averages the atoms' charges, and gives any maximum of the density on a bond between two like atoms of a non-metal or metalloid to those atoms.", "Electrons between the atoms, as in an electride, count as an atom's unless the density has a maximum there."], "structure": {"cell": {"a": 7.091, "c": 3.452}, "sites": [["Zr", "3f", 0.4059, 0, 0], ["Ni", "1a", 0, 0, 0], ["Rh", "2d", "1/3", "2/3", 0.5], ["Al", "3g", 0.755, 0, 0.5]], "relaxed_in": "r²SCAN", "starting_structure": "a calculated one from the Open Quantum Materials Database"}, "values": {"mean_charges_e": {"Zr": 1.57, "Ni": -2.97, "Rh": -2.47, "Al": 1.07}, "mean_basin_volumes_Å3": {"Zr": 14.0, "Ni": 24.6, "Rh": 25.7, "Al": 10.8}}, "ground_state": {"method": "r²SCAN", "program": "our DFT code", "energy_above_hull_meV_per_atom": 0, "magnetic_order": "none"}, "run_times": {"this_property": ["Our DFT code, r²SCAN single point with Bader charges (9 atoms, 686 k-points): 32 s on 4 vCPUs (AMD EPYC)."]}}